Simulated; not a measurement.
{"formula": "C12H12O3S", "space_group": "P-1", "property": "band gap", "method": {"name": "HSE06, without phonons or spin–orbit coupling, but for the values that name the coupling", "program": "dft", "known_error": "In our tests on crystals of molecules or rare-gas atoms, HSE06's gap was 2 to 4.6 eV narrower than our G₀W₀'s and 3.8 narrower than one measured band gap, though 0.3 above one edge of absorption."}, "notes": ["Coordinates of k are in the reciprocal axes of the conventional cell."], "values": {"band_gap_eV": 4.09, "gap_type": "indirect", "valence_top_at": "zone-boundary point k = (0, 0.5, 0.5)", "conduction_bottom_at": "zone-boundary point k = (0, 0.5, 0)", "least_direct_gap_eV": 4.13, "least_direct_gap_at": "zone-boundary point k = (0, 0.5, 0)", "band_gap_with_spin_orbit_eV": 4.09}, "structure": {"cell": {"a": 6.915, "b": 8.131, "c": 9.734, "alpha": 80.63, "beta": 85.13, "gamma": 85.72}, "sites": [["C", "2i", 0.1234, 0.2905, 0.4299], ["C", "2i", 0.1655, 0.2475, 0.1802], ["C", "2i", 0.1672, 0.1782, 0.321], ["C", "2i", 0.2052, 0.1423, 0.0803], ["C", "2i", 0.206, 0.0061, 0.3608], ["C", "2i", 0.2179, 0.163, 0.9301], ["C", "2i", 0.2447, 0.9712, 0.1244], ["C", "2i", 0.2439, 0.8987, 0.2626], ["C", "2i", 0.2654, 0.0082, 0.895], ["C", "2i", 0.2937, 0.3818, 0.4566], ["C", "2i", 0.3029, 0.9485, 0.7601], ["C", "2i", 0.3503, 0.4782, 0.842], ["H", "2i", 0.0066, 0.3842, 0.4021], ["H", "2i", 0.0768, 0.2179, 0.5307], ["H", "2i", 0.1293, 0.3801, 0.1497], ["H", "2i", 0.1816, 0.8797, 0.7387], ["H", "2i", 0.207, 0.9556, 0.471], ["H", "2i", 0.2698, 0.7654, 0.2934], ["H", "2i", 0.3234, 0.0543, 0.677], ["H", "2i", 0.3409, 0.5868, 0.7604], ["H", "2i", 0.3226, 0.5197, 0.9432], ["H", "2i", 0.4344, 0.8654, 0.7605], ["H", "2i", 0.4944, 0.4148, 0.8336], ["H", "2i", 0.4435, 0.6396, 0.4987], ["O", "2i", 0.28, 0.8894, 0.012], ["O", "2i", 0.2807, 0.5331, 0.4601], ["O", "2i", 0.4548, 0.2885, 0.4774], ["S", "2i", 0.1662, 0.3428, 0.8119]], "relaxed_in": "r²SCAN+rVV10", "starting_structure": "a measured one from the Crystallography Open Database"}, "ground_state": {"method": "r²SCAN+rVV10", "program": "dft", "energy_above_hull_meV_per_atom": 165, "band_gap_eV": 3.33, "magnetic_order": "none"}, "notes_on_the_results": {"notes": ["Spin–orbit coupling doesn't change the gap in r²SCAN on this structure, and so is taken not to change HSE06's.", "The remaining notes are on the crystal's structure and ground state.", "Its volume ends 5% smaller than in the measured structure from which it began. The calculation leaves out thermal and zero-point expansion."]}, "run_times": {"this_property": ["HSE06 single point with band energies (56 atoms, 12 k-points, bands at 7 k-points): 27 s on 16 vCPUs (AMD EPYC).", "r²SCAN single point, 2 runs (56 atoms): 7 s (18 k-points) and 18 s (90 k-points) on 16 vCPUs (AMD EPYC).", "r²SCAN single point with band energies, 3 runs (56 atoms, 18 k-points): from 12 s (bands at 30 k-points) to 25 s (bands at 94 k-points) on 16 vCPUs, summing to 57 s.", "r²SCAN+SOC single point with band energies (56 atoms, 18 k-points, with a search for the band edges over many further k-points): 23 s on 16 vCPUs (AMD EPYC).", "Together these used 35 vCPU-minutes.", "Of these, the runs added for a study of the band edges with spin–orbit coupling (methods run: r²SCAN, r²SCAN+SOC) used 28 vCPU-minutes.", "A calculation may also rest on runs that weren't added for it."]}}